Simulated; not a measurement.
{"formula": "ZrCo3B", "space_group": "Pm-3m", "property": "Bader charges", "method": {"name": "r²SCAN, with Bader's analysis of the density", "program": "our DFT code", "known_error": "In our tests on over 100 crystals, our DFT code's and VASP's mean charges of an element differed by 0.01 e in the median, and by about 0.3 e at most, in perchlorates, where our DFT code's match a calculation with all the electrons."}, "notes": ["A Bader charge is not an oxidation state: in a salt it's usually smaller, and in an alloy it also counts how the atoms share the space.", "Our own script averages the atoms' charges, and gives any maximum of the density on a bond between two like atoms of a non-metal or metalloid to those atoms.", "Electrons between the atoms, as in an electride, count as an atom's unless the density has a maximum there.", "The remaining notes are on the crystal's structure and ground state.", "r²SCAN puts the magnetic metals Cr, Fe and Co too low in energy beside many of their compounds, so one that has been made can seem unstable, most of all where that element is among its competing phases.", "r²SCAN can give a metal moments that are too large, or that the real one lacks, and can choose the wrong order."], "caution": "The crystal's structure or ground state is in some doubt; see the notes after the results.", "structure": {"cell": {"a": 3.863}, "sites": [["Zr", "1a", 0, 0, 0], ["Co", "3c", 0, 0.5, 0.5], ["B", "1b", 0.5, 0.5, 0.5]], "relaxed_in": "r²SCAN", "starting_structure": "a calculated one from the Alexandria database"}, "values": {"mean_charges_e": {"Zr": 1.68, "Co": -0.37, "B": -0.57}, "mean_basin_volumes_Å3": {"Zr": 12.7, "Co": 12.5, "B": 7.5}}, "ground_state": {"method": "r²SCAN", "program": "our DFT code", "energy_above_hull_meV_per_atom": 140, "magnetic_order": "antiferromagnetic"}, "notes_on_the_results": {"notes": ["The remaining notes are on the crystal's structure and ground state.", "In its magnetic order, a distortion strains the crystal by up to 2.4%, which is averaged out in the structure that is given."]}, "run_times": {"this_property": ["Our DFT code, r²SCAN single point with Bader charges (10 atoms, 9×9×9 k-mesh, spin-polarised): 25 s on 16 vCPUs (AMD EPYC)."]}}